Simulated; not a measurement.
{"formula": "Se", "space_group": "C222_1", "property": "electric field gradients and quadrupole couplings", "method": {"name": "r²SCAN+rVV10", "program": "dft", "known_error": "In our tests on 74 crystals, 83 quadrupole couplings of various elements lay typically 10% from the measured ones, and within 25% four times in five, though small ones can be far off."}, "notes": ["The gradients are for atoms at rest. Vzz is the tensor's principal value of largest size.", "The remaining notes are on the crystal's structure and ground state.", "The crystal's relaxation began in space group C2 with 4 atoms in the primitive cell, and ended within 0.03 Å of the higher symmetry of space group C222_1.", "The gap in r²SCAN+rVV10 is typically 20 to 30% too narrow, by our tests."], "caution": "The crystal's structure or ground state is in some doubt; see the notes after the results.", "values": {"sites": {"Se": {"Vzz_1e21_V_per_m2": -54.8, "asymmetry": 0.43, "Vzz_axis": "at 87° to its shortest bond (to Se)"}}}, "structure": {"cell": {"a": 5.477, "b": 8.5, "c": 5.02}, "sites": [["Se", "8c", 0.1932, 0.1049, 0.1689]], "relaxed_in": "r²SCAN+rVV10", "starting_structure": "a calculated one from the Alexandria database"}, "ground_state": {"method": "r²SCAN+rVV10", "program": "dft", "energy_above_hull_meV_per_atom": 39, "magnetic_order": "none"}, "notes_on_the_results": {"notes": ["By Löwdin's projections, Se's p orbital along the axis of Vzz holds 1.81 electrons, and the two across it 1.13 each on average. These counts move charge from anions to cations, so they compare only between sites with like neighbours, and to about 0.03 electron. In our tests such counts followed large changes of a gradient, but not always those of about 10%.", "The remaining notes are on the crystal's structure and ground state.", "Another structure of this formula, a measured one (COD 9008579) in space group P3_221, lies 39 meV per atom below the crystal."]}, "run_times": {"this_property": ["r²SCAN+rVV10 single point with electric field gradients (4 atoms, 360 k-points): 12 s on 4 vCPUs (AMD EPYC).", "r²SCAN+rVV10 single point (4 atoms, 360 k-points): 17 s on 4 vCPUs (AMD EPYC).", "Together these used 1.9 vCPU-minutes."]}}